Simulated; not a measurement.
{"formula": "Fe5Zn2Ga", "space_group": "I4/mmm", "property": "magnetocrystalline anisotropy and orbital moments", "method": {"name": "r²SCAN with spin–orbit coupling, in the projected form, by second variation, summed by tetrahedra, without the spins' canting", "program": "dft", "known_error": "On 20 ferromagnetic metals in our tests, given their measured structures and orders, it had the measured easy direction for 16 and the anisotropy constant within a factor of two for 10, but another order can reverse its sign. r²SCAN has no unique form for spins that can tilt. On 60 random magnets with small cells, in the DFT code but with smearing, older PAW data and coarser k-meshes, the spin–orbit part in its multicollinear form, which we trust less, differed from the projected form's by a median of 21%, and had the other sign for 6."}, "notes": ["The anisotropy is for 0 K, and includes the dipolar energy. We haven't tested the orbital moments against measurements.", "An element's sites are numbered as they come in the structure.", "The remaining notes are on the crystal's structure and ground state.", "r²SCAN puts the magnetic metals Cr, Fe and Co too low in energy beside many of their compounds, so one that has been made can seem unstable, most of all where that element is among its competing phases.", "r²SCAN can give a metal moments that are too large, or that the real one lacks, and can choose the wrong order."], "values": {"anisotropy_constant_MJ_per_m3": -0.9, "anisotropy_energy_meV_per_magnetic_atom": -0.11, "easy_plane_at_right_angles_to": "c", "direction_is_clear_of_the_k_point_error": true, "field_that_turns_it_out_of_the_plane_T": 1.5, "spin_magnetisation_T": 1.5, "orbital_moments_μB": {"spins along c": {"Fe1": 0.046, "Fe2": 0.049, "Zn": -0.002, "Ga": -0.003}, "spins along a": {"Fe1": 0.066, "Fe2": 0.06, "Zn": -0.003, "Ga": -0.001}}}, "structure": {"cell": {"a": 3.582, "c": 15.426}, "sites": [["Fe", "2a", 0, 0, 0], ["Fe", "8g", 0, 0.5, 0.1242], ["Zn", "4e", 0, 0, 0.2476], ["Ga", "2b", 0, 0, 0.5]], "relaxed_in": "r²SCAN", "starting_structure": "a calculated one from the Alexandria database"}, "ground_state": {"method": "r²SCAN", "program": "dft", "energy_above_hull_meV_per_atom": 21, "magnetic_order": "ferromagnetic"}, "notes_on_the_results": {"notes": ["Spin–orbit coupling is added to the collinear state by second variation. In r²SCAN the spin moments within atomic spheres are Fe1 2.73, Fe2 2.72, Zn −0.08, Ga −0.13 μB.", "The spins lie in the plane at right angles to c. Along c they cost 0.111 meV per magnetic atom more, so K = −0.90 MJ/m³, to within about 0.03 from the k-points and how they are summed.", "In meV per magnetic atom, the energy along a less that along c is made of −0.079 from spin–orbit coupling in second variation with smearing, +0.001 from removing the smearing and −0.033 from the dipolar fields between the atoms (without a sample's shape). Half the change in each element's spin–orbit energy is Fe −0.095, Zn +0.012, Ga +0.003. That splits what two elements cause together equally between them, and would add up to the first part if second order were exact.", "Orbital moments are means over a site's atoms, projected on orthogonalised (Löwdin) atomic orbitals, in second variation, and positive where parallel to the atom's spin.", "As a magnet it has no easy axis, and so no magnetic hardness.", "The dipolar part is summed over the spin density of the run without spin–orbit coupling. It leaves out each atom's field on itself, taking an atom to be all the points that lie nearest to it.", "In its projected form, r²SCAN sees the spin density only along the direction that is being tested, so a tilt of the spins away from that direction has no exchange field. Symmetry lets the spins cant when they lie along some of these directions. The projected form leaves out the energy of that canting, which can exceed the whole anisotropy, and reverse its sign.", "The finest k-mesh has 4,096 points. The directions' energies are summed on it by tetrahedra, which have no smearing but converge more slowly with the k-mesh. The density, the spin and orbital moments and the elements' shares have a Gaussian smearing of 0.1 eV. The PAW data and the cutoff, of 561 eV, are the defaults of the DFT code."]}, "run_times": {"this_property": ["r²SCAN single point (8 atoms, 512 k-points, spin-polarised): 19 s on 4 vCPUs (Intel Xeon).", "NumPy and SciPy, dipolar sum over the spin density: 4 s on 4 vCPUs (Intel Xeon).", "r²SCAN single point with force-theorem magnetic anisotropy, continued from the converged state, 2 runs (8 atoms, 512 k-points, spin-polarised): 56 s and 2.9 min (4,096-point k-mesh for the non-self-consistent bands) on 4 vCPUs (Intel Xeon).", "Together these used 17 vCPU-minutes."]}}